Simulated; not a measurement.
{"formula": "BaZn2As2", "space_group": "Pnma", "property": "the band gap in LAK, TASK, mTASK or HLE17, semilocal stand-ins for a hybrid", "method": {"name": "a meta-GGA made for gaps, starting from the crystal as relaxed in r²SCAN", "program": "VASP 6.6.1", "settings": {"functional": "TASK"}, "run_in": "TASK", "in_general": "Each meta-GGA is self-consistent on the ground state's structure and magnetic order, without spin–orbit coupling. Against measured gaps, our mean signed errors for s–p semiconductors and for insulators over 4.5 eV were: TASK +0.1 and −0.5 eV, mTASK +0.4 and +0.5, LAK −0.2 and −2.4, HLE17 −0.3 and −1.7, and r²SCAN −0.6 and −2.5. All were low for oxides with empty d shells, and TASK averaged −0.7 in oxides and fluorides. VASP gives the levels, and our own scripts find the band edges. Any check in GPAW calls Libxc through a wrapper of our own for LAK and HLE17, and makes some of its PAW files afresh."}, "structure": {"cell": {"a": 10.032, "b": 4.246, "c": 10.874}, "sites": [["Ba", "4c", 0.247, 0.25, 0.3262], ["Zn", "4c", 0.048, 0.25, 0.6172], ["Zn", "4c", 0.099, 0.25, 0.0505], ["As", "4c", 0.3504, 0.25, 0.0399], ["As", "4c", 0.4788, 0.25, 0.6595]], "relaxed_in": "r²SCAN", "starting_structure": "a measured one from the Crystallography Open Database"}, "values": {"band_gap_in_TASK_in_eV": 1.05, "excess_of_the_least_direct_gap_over_the_band_gap_in_TASK_in_eV": 0}, "notes_on_the_results": {"notes": ["Band gap in TASK, by VASP, on the structure that r²SCAN gave: 1.05 eV, direct, at Γ.", "Band gap in r²SCAN itself, by our DFT code in the ground state: 0.54 eV, direct, at Γ."]}, "run_times": {"this_calculation": ["VASP, TASK ground state and band-edge search (20 atoms, 40 k-points): 13 min on 16 vCPUs (AMD EPYC)."]}}